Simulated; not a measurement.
{"material": "amorphous SiO₂/largely crystalline HfO₂ with an oxide layer of 50% Lu and 50% Sr", "family": "dipole layers between amorphous silica and largely crystalline hafnia", "design": {"dopant": "Sr", "codopant": "Lu", "share": 50}, "added_cations_1e14_per_cm2": {"Lu": 3.63, "Sr": 3.63}, "method": "Learned potentials made this structure. NEP89 quenched the two films, and PET-MAD relaxed them, and then, with every mass set to 25 u, melted the middle of the stack at 5000 K, held it at 3200 K for 4.5 ps, cooled it to 1400 K in 9 ps and then to 100 K, and relaxed it. r²SCAN at 500 eV (PAW, Γ point, dipole correction) then relaxed it for up to 12 steps, towards 0.12 eV/Å. Atoms tagged 0 stayed where the potentials put them, and those tagged 2 moved as one body. The undoped stacks' and crystalline oxides' values were calculated beforehand in the DFT code, with the same PAW files. A threshold shift is the vacuum step of a blank, which is the same stack with a layer of HfO₂, less this stack's.", "check_against_measurements": "This method missed its check: for six elements, differences between mean shifts were 0.32 V off, where 0.25 was allowed and predicting no change gives 0.44. That supports a large change's direction, and not its size. The other quantities are unchecked. No measured shift was compared for Lu. Measured with Sr alone, in other stacks: the most negative of five caps of unknown dose (Kirsch et al., Applied Physics Letters, 2008), whose shifts were 0.25 to 0.6 V in size (Sivasubramani et al., VLSI Symposium 2007).", "limits": "There is no silicon channel, gate metal or fixed charge, and the layer was put at the interface by hand. The potentials have no explicit long-range electrostatics. PET-MAD's energies favour large dipoles more than r²SCAN's do, so it probably exaggerates differences between layers. The slab's free faces can set its gap. The melt's height is fixed by an assumed volume for each oxide, which the added thickness mostly repeats.", "note": "This is one small glass. Its step scatters from glass to glass by 0.6 to 1.2 V, depending on the layer, so only the mean of many is a prediction. A state's shares are as the DFT code divides it among the atoms, and another division would give other shares.", "zero_of_the_shifts": "The blank only adds HfO₂ to HfO₂, which should shift nothing, yet its vacuum step lies 0.26 ± 0.05 V from that of the stack with no layer, for an unknown cause. So the zero of these shifts is unsure by about that much, and those from the blank were mostly more negative than the measured ones.", "threshold_shift_of_all_cells_V": {"mean": -0.801, "standard_error": 0.08, "cells": 128, "mean_from_the_stack_with_no_layer": -0.537}, "r2SCAN": {"vacuum_step_hafnia_less_silica_eV": 0.422, "slab_gap_eV": 3.599, "highest_filled_state_shares": {"Si": 0.0, "O": 0.95, "Hf": 0.04, "Lu": 0.01, "Sr": 0.0}, "lowest_empty_state_shares": {"Si": 0.19, "O": 0.66, "Hf": 0.01, "Lu": 0.09, "Sr": 0.04}, "threshold_shift_V": -1.84, "largest_force_left_eV_per_angstrom": 0.184, "dopants": {"Lu": {"effective_coordination_number": 4.36, "oxygen_bond_angstrom": 2.147, "share_of_its_oxygens_on_Si": 0.38, "share_of_its_oxygens_on_Hf": 0.69}, "Sr": {"effective_coordination_number": 5.41, "oxygen_bond_angstrom": 2.563, "share_of_its_oxygens_on_Si": 0.67, "share_of_its_oxygens_on_Hf": 0.43}}, "Si_O_Si_bridges": 42, "oxygens_on_one_Si": 12, "O_O_bonds": 0}, "structure_from_the_learned_potentials": {"cell_angstrom": [10.5, 10.5, 29.0], "elements": "Si O O Si Si Si Si O O Si Si O Si O O O O O O Si O O Si O O O O Si O Si O Si O O O O O O Si O O O Si O Si O Si Si O Si O Si Si O O Si O O O O O O O Si O Si O O O O O O O O O Hf Hf Hf O O O Hf O Hf O Hf O Hf Hf Hf O O O Hf O O Hf Hf O O Hf Hf O O O Hf O O Hf O O Hf O O O O O Hf Hf O O Hf O O Hf O O Hf Hf O O O O O O O O O O O Hf O O O O O Lu O Sr O Lu O Sr O O O Lu Sr Sr O Lu O", "tags": "000110000011010101110110011001011111011101001111100011011110010010101010121212222212222122112112112121211122111211212122112212222111211211211122111111111111111111", "positions_angstrom": [[0.76, 0.581, 5.968], [4.452, 4.374, 8.134], [8.65, 3.185, 6.857], [1.524, 9.653, 12.57], [10.04, 5.313, 10.455], [4.683, 7.5, 6.668], [5.706, 1.906, 6.061], [0.191, 9.733, 6.675], [2.17, 0.05, 5.316], [8.631, 1.666, 6.268], [6.285, 7.515, 10.718], [4.603, 7.63, 10.481], [9.533, 9.768, 7.818], [6.938, 3.445, 12.143], [4.379, 6.017, 6.055], [0.702, 4.492, 11.108], [1.183, 1.844, 6.894], [0.953, 1.383, 9.922], [8.72, 5.227, 11.438], [6.223, 2.105, 12.698], [5.341, 3.475, 5.796], [5.808, 10.244, 9.336], [3.561, 3.444, 12.197], [3.704, 10.429, 7.571], [3.813, 7.754, 8.024], [2.388, 10.342, 11.403], [10.224, 6.865, 9.965], [9.352, 4.511, 7.461], [2.787, 3.875, 6.158], [8.419, 4.011, 12.527], [4.206, 8.718, 5.677], [7.184, 0.329, 15.033], [10.289, 9.48, 9.26], [6.898, 1.68, 14.096], [0.529, 0.112, 13.437], [8.218, 0.8, 10.18], [7.197, 1.58, 5.518], [7.084, 8.955, 11.036], [3.291, 4.31, 9.286], [6.307, 6.805, 12.144], [8.646, 0.603, 7.511], [4.004, 3.915, 10.695], [1.56, 3.396, 7.105], [2.054, 3.38, 8.65], [3.338, 7.356, 9.471], [0.3, 1.605, 15.554], [0.46, 8.314, 10.173], [2.36, 1.248, 10.633], [2.039, 8.215, 9.829], [7.62, 7.162, 7.816], [9.89, 1.242, 5.275], [4.726, 0.668, 8.601], [6.89, 0.014, 10.537], [0.736, 9.321, 15.68], [8.622, 8.436, 7.813], [10.447, 0.128, 14.997], [7.006, 6.929, 9.347], [3.719, 1.337, 9.708], [4.711, 2.612, 13.042], [9.582, 4.357, 9.057], [0.354, 4.46, 6.826], [0.44, 8.644, 11.787], [4.675, 0.869, 5.341], [4.265, 4.461, 6.51], [9.418, 2.756, 12.244], [3.661, 10.243, 5.946], [2.812, 5.836, 9.538], [8.454, 5.859, 7.232], [8.697, 4.47, 14.035], [5.608, 1.663, 7.678], [2.411, 2.331, 11.894], [6.298, 7.531, 6.929], [2.647, 3.583, 17.603], [6.6, 1.465, 23.722], [9.976, 6.366, 17.819], [5.162, 1.464, 22.197], [6.2, 1.07, 18.428], [10.417, 4.959, 22.193], [6.274, 10.213, 21.91], [9.045, 4.958, 23.661], [3.748, 6.719, 21.717], [10.412, 1.463, 22.194], [2.822, 0.84, 16.299], [5.159, 8.465, 22.202], [3.746, 10.217, 21.714], [7.747, 10.212, 23.295], [9.006, 3.204, 21.709], [3.186, 6.887, 19.704], [7.75, 6.712, 23.295], [7.75, 3.209, 23.293], [5.521, 4.977, 16.39], [9.735, 8.444, 19.994], [3.789, 8.469, 23.675], [1.071, 4.86, 18.222], [7.826, 1.611, 19.388], [9.0, 6.714, 21.71], [3.422, 10.252, 19.697], [9.195, 10.374, 19.471], [1.348, 8.464, 23.722], [10.283, 5.001, 19.978], [2.497, 6.714, 23.299], [8.99, 3.271, 19.499], [6.283, 3.212, 21.901], [10.478, 0.144, 17.988], [7.254, 6.891, 18.309], [3.697, 3.22, 19.494], [1.034, 3.211, 21.902], [6.606, 4.96, 23.722], [1.268, 1.566, 17.448], [0.592, 5.052, 16.005], [5.307, 2.94, 18.154], [2.499, 3.212, 23.296], [3.07, 4.579, 13.202], [4.874, 8.451, 20.054], [1.026, 6.714, 21.909], [2.44, 4.952, 19.779], [1.024, 10.215, 21.908], [8.901, 6.6, 19.542], [2.495, 10.215, 23.299], [9.041, 8.464, 23.665], [10.165, 1.536, 20.18], [5.784, 8.359, 18.199], [3.79, 1.464, 23.671], [3.755, 3.21, 21.713], [6.278, 4.913, 18.376], [6.275, 6.715, 21.911], [1.353, 4.961, 23.722], [10.411, 8.464, 22.195], [5.166, 4.961, 22.198], [0.011, 3.132, 18.071], [7.303, 9.713, 18.658], [7.732, 4.909, 19.926], [8.996, 10.214, 21.708], [5.045, 4.679, 20.058], [4.902, 1.392, 20.108], [6.601, 8.463, 23.725], [2.395, 7.147, 15.2], [4.686, 8.176, 16.428], [1.348, 1.467, 23.723], [4.689, 10.178, 18.133], [0.6, 7.207, 16.161], [2.441, 1.438, 19.207], [3.794, 4.963, 23.667], [9.04, 1.458, 23.668], [6.112, 0.861, 11.691], [7.987, 3.981, 17.643], [9.698, 2.274, 10.26], [4.69, 6.537, 18.421], [4.659, 2.705, 15.818], [8.814, 10.426, 14.946], [3.087, 9.373, 15.545], [2.695, 9.016, 13.464], [8.05, 8.087, 13.456], [6.438, 9.548, 14.475], [2.087, 6.658, 17.798], [2.284, 8.646, 19.623], [3.827, 6.237, 16.506], [3.868, 6.885, 12.914], [0.755, 3.546, 13.719], [6.633, 0.944, 16.445], [8.926, 5.087, 16.046], [9.374, 7.063, 15.226]]}, "structure_after_r2SCAN": {"cell_angstrom": [10.5, 10.5, 29.0], "elements": "Si O O Si Si Si Si O O Si Si O Si O O O O O O Si O O Si O O O O Si O Si O Si O O O O O O Si O O O Si O Si O Si Si O Si O Si Si O O Si O O O O O O O Si O Si O O O O O O O O O Hf Hf Hf O O O Hf O Hf O Hf O Hf Hf Hf O O O Hf O O Hf Hf O O Hf Hf O O O Hf O O Hf O O Hf O O O O O Hf Hf O O Hf O O Hf O O Hf Hf O O O O O O O O O O O Hf O O O O O Lu O Sr O Lu O Sr O O O Lu Sr Sr O Lu O", "tags": "000110000011010101110110011001011111011101001111100011011110010010101010121212222212222122112112112121211122111211212122112212222111211211211122111111111111111111", "positions_angstrom": [[0.76, 0.581, 5.968], [4.452, 4.374, 8.134], [8.65, 3.185, 6.857], [1.464, 9.553, 12.415], [10.005, 5.37, 10.456], [4.683, 7.5, 6.668], [5.706, 1.906, 6.061], [0.191, 9.733, 6.675], [2.17, 0.05, 5.316], [8.631, 1.666, 6.268], [6.134, 7.314, 10.676], [4.479, 7.567, 10.437], [9.533, 9.768, 7.818], [6.928, 3.232, 11.79], [4.379, 6.017, 6.055], [0.771, 4.968, 11.288], [1.183, 1.844, 6.894], [0.9, 1.432, 9.763], [8.621, 5.247, 11.335], [6.229, 1.946, 12.487], [5.341, 3.475, 5.796], [5.757, 10.114, 9.223], [3.536, 3.296, 12.189], [3.704, 10.429, 7.571], [3.813, 7.754, 8.024], [2.245, 10.272, 11.2], [10.053, 6.879, 9.782], [9.352, 4.511, 7.461], [2.787, 3.875, 6.158], [8.354, 3.902, 12.252], [4.206, 8.718, 5.677], [7.113, 0.146, 14.756], [10.277, 9.521, 9.246], [7.052, 1.496, 13.781], [0.454, 0.008, 13.242], [8.152, 0.46, 10.17], [7.197, 1.58, 5.518], [6.906, 8.738, 11.05], [3.283, 4.3, 9.281], [6.079, 6.49, 12.028], [8.646, 0.603, 7.511], [3.93, 3.954, 10.733], [1.56, 3.396, 7.105], [2.054, 3.38, 8.65], [3.25, 7.322, 9.409], [0.125, 1.317, 15.376], [0.373, 8.253, 10.083], [2.281, 1.211, 10.512], [1.928, 8.156, 9.671], [7.62, 7.162, 7.816], [9.89, 1.242, 5.275], [4.726, 0.668, 8.601], [6.773, -0.234, 10.496], [0.622, 9.001, 15.362], [8.622, 8.436, 7.813], [10.332, -0.155, 14.785], [6.931, 6.846, 9.294], [3.704, 1.351, 9.673], [4.738, 2.45, 12.909], [9.582, 4.357, 9.057], [0.354, 4.46, 6.826], [0.416, 8.48, 11.693], [4.675, 0.869, 5.341], [4.265, 4.461, 6.51], [9.467, 2.805, 11.785], [3.661, 10.243, 5.946], [2.743, 5.804, 9.447], [8.454, 5.859, 7.232], [8.569, 4.167, 13.805], [5.608, 1.663, 7.678], [2.355, 2.251, 11.797], [6.298, 7.531, 6.929], [2.466, 3.141, 17.316], [6.445, 1.046, 23.393], [9.873, 5.991, 17.537], [5.007, 1.045, 21.867], [6.05, 0.683, 18.106], [10.262, 4.54, 21.863], [6.119, 9.794, 21.58], [8.89, 4.539, 23.331], [3.593, 6.3, 21.388], [10.257, 1.044, 21.864], [2.648, 0.513, 16.048], [5.004, 8.046, 21.873], [3.591, 9.798, 21.384], [7.592, 9.793, 22.965], [8.851, 2.784, 21.38], [3.108, 6.439, 19.363], [7.595, 6.292, 22.965], [7.595, 2.789, 22.963], [5.42, 4.576, 16.072], [9.56, 8.037, 19.662], [3.633, 8.05, 23.345], [0.928, 4.484, 17.923], [7.661, 1.198, 19.089], [8.845, 6.294, 21.38], [3.309, 9.811, 19.365], [9.034, 9.967, 19.142], [1.193, 8.045, 23.392], [10.12, 4.597, 19.659], [2.342, 6.294, 22.969], [8.822, 2.865, 19.189], [6.128, 2.793, 21.572], [10.329, -0.282, 17.673], [7.142, 6.484, 17.957], [3.527, 2.801, 19.2], [0.878, 2.792, 21.572], [6.45, 4.541, 23.393], [1.097, 1.206, 17.235], [0.455, 4.723, 15.682], [5.126, 2.562, 17.875], [2.344, 2.792, 22.966], [3.042, 4.279, 13.345], [4.775, 8.041, 19.704], [0.871, 6.294, 21.579], [2.278, 4.544, 19.466], [0.869, 9.795, 21.578], [8.754, 6.19, 19.235], [2.34, 9.796, 22.969], [8.885, 8.044, 23.335], [10.019, 1.133, 19.831], [5.679, 7.954, 17.836], [3.635, 1.045, 23.341], [3.6, 2.791, 21.384], [6.117, 4.517, 18.082], [6.12, 6.295, 21.581], [1.198, 4.542, 23.392], [10.256, 8.045, 21.865], [5.011, 4.542, 21.868], [-0.16, 2.781, 17.757], [7.166, 9.336, 18.247], [7.553, 4.511, 19.632], [8.841, 9.795, 21.378], [4.84, 4.332, 19.737], [4.768, 0.954, 19.773], [6.445, 8.044, 23.395], [2.253, 6.875, 14.862], [4.661, 7.752, 16.028], [1.192, 1.048, 23.394], [4.541, 9.759, 17.742], [0.485, 6.874, 15.881], [2.303, 1.005, 18.952], [3.639, 4.543, 23.337], [8.885, 1.039, 23.338], [5.951, 0.702, 11.519], [7.826, 3.572, 17.37], [9.487, 2.018, 9.915], [4.579, 6.137, 18.036], [4.397, 2.379, 15.576], [8.702, 10.104, 14.714], [3.034, 9.072, 15.338], [2.673, 8.915, 13.245], [7.729, 7.742, 13.446], [6.254, 9.443, 14.196], [1.995, 6.235, 17.436], [2.192, 8.197, 19.269], [3.729, 5.846, 16.096], [3.404, 6.599, 12.626], [0.639, 3.334, 13.584], [6.513, 0.775, 16.13], [8.772, 4.756, 15.836], [9.215, 6.741, 15.032]]}, "run_times": ["melt and quench of 2 cells with the learned potential PET-MAD, 64 runs (162 atoms): 1,963 to 6,374 s each on 4 vCPUs (AMD EPYC, Intel Xeon).", "r²SCAN relaxation, 128 runs (162 atoms): 132 to 959 s each on 16 vCPUs (AMD EPYC, Intel Xeon).", "HSE06 single point, 4 runs (162 atoms): 443 to 1,154 s each on 16 vCPUs (AMD EPYC, Intel Xeon)."]}